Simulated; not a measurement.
{"formula": "SiC", "space_group": "P6_3mc", "property": "point defect", "of": {"defect": "Ba on C's site", "site": ["C", "2b", "1/3", "2/3", 0.4381]}, "method": {"name": "r²SCAN supercell at one k-point, searched from several starting structures in PBEsol, corrected for its size, and set against HSE06's band edges, with the energies of the states that are stable or nearly so from a larger supercell of 184 atoms", "program": "VASP 6.6.1, with our DFT code for the band edges and the permittivity, and pydefect 0.10.1 for the correction", "known_error": "This sort of defect wasn't checked systematically, but donors' levels deeper than 0.1 eV were 0.4 eV from measured ones on average, and anion vacancies' 0.6 eV; formation energies were 0.5 eV off for Schottky and Frenkel pairs, nearly all in halides, and a like calculation of neutral oxygen vacancies was 0.8 eV off; those tests had no larger supercell."}, "notes": ["The remaining notes are on the crystal's structure and ground state.", "A crystal with this formula and space group has been made, but this one began from another, predicted structure, and needn't have the same arrangement of atoms.", "The gap in r²SCAN is typically 20 to 30% too narrow, by our tests."], "caution": "Some of these results are doubtful; see the notes after them.", "values": {"host_band_gap_eV": 3.14, "stable_charges": [4, 3, 2, 1, 0, -1, -2], "further_charges_may_be_stable": true, "transition_levels": [{"charges": "+4/+3", "above_valence_band_eV": 0.6, "below_conduction_band_eV": 2.54}, {"charges": "+3/+2", "above_valence_band_eV": 1.06, "below_conduction_band_eV": 2.08}, {"charges": "+2/+1", "above_valence_band_eV": 1.95, "below_conduction_band_eV": 1.2}, {"charges": "+1/0", "above_valence_band_eV": 2.12, "below_conduction_band_eV": 1.02}, {"charges": "0/-1", "above_valence_band_eV": 2.45, "below_conduction_band_eV": 0.7}, {"charges": "-1/-2", "above_valence_band_eV": 2.74, "below_conduction_band_eV": 0.41}], "formation_energy_with_fermi_level_at_valence_band_top_eV": {"+4": 8.23, "+3": 8.83, "+2": 9.89, "+1": 11.84, "0": 13.96, "-1": 16.4, "-2": 19.14}, "formation_energy_with_fermi_level_in_mid_gap_eV": 13.03, "growth_for_these_energies": {"favours_the_defect": "most", "chemical_potentials_from_elements_at_0_K_eV": {"Ba": -0.66, "C": -0.19}, "in_equilibrium_with": ["solid BaSi from the Materials Project"]}, "unpaired_electrons": {"+4": null, "+3": 1, "+2": 2, "+1": null, "0": 2, "-1": 1, "-2": 0}, "capture_of_a_carrier": {"charge_before": 1, "captures": "hole", "zero_phonon_line_eV": 1.95, "relaxation_energy_eV": 0.22, "mean_phonon_energy_meV": 79, "huang_rhys_factor": 2.8, "classical_barrier_to_nonradiative_capture_eV": 3.29, "emission_peak_if_radiative_eV": 1.72, "emission_width_at_300_K_eV": 0.33}}, "structure": {"cell": {"a": 3.078, "c": 10.076}, "sites": [["Si", "2a", 0, 0, 0], ["Si", "2b", "1/3", "2/3", 0.2501], ["C", "2a", 0, 0, 0.1874], ["C", "2b", "1/3", "2/3", 0.4381]], "relaxed_in": "r²SCAN", "starting_structure": "a calculated one from the Alexandria database"}, "ground_state": {"method": "r²SCAN", "program": "our DFT code", "energy_above_hull_meV_per_atom": 0, "magnetic_order": "none"}, "notes_on_the_results": {"notes": ["Charges from +4 to −2 were calculated, in a supercell of 96 atoms whose images lie 10.1 Å apart. There, at one mean-value k-point, away from Γ, VASP relaxed 48 defect structures with PBEsol, and then, with r²SCAN, the best at each charge that the defect held. A relaxation stops, often at its first step in the second functional, once it is predicted to gain under 4 meV more in the first or 8 meV in the second, and that gain is counted. One that runs out of steps may have up to 50 meV left. The size correction (after Kumagai and Oba) uses a static permittivity of 9.8 to 10.4 by axis. Each of two sites of C had its own search through the charges. The numbers here are for the site C2, on which the defect costs least in r²SCAN, to within 0.05 eV, at a charge of 0.", "Aligned by the mean electrostatic potential, HSE06's valence-band top lies 0.49 eV below r²SCAN's, and its conduction-band bottom 0.04 eV above r²SCAN's, whose gap is 2.61 eV with the supercell's settings. Unless it is said below, a deep level stays put while those edges move, so its depth changes by that edge's shift.", "With r²SCAN, VASP also relaxed the states that are stable or nearly so in a larger supercell, of 184 atoms whose images lie 13.0 Å apart, and corrected them likewise. That changed their energies by +0.23 eV at +4, +0.10 eV at +3, −0.02 eV at +2, +0.06 eV at +1, 0.00 eV at 0, −0.19 eV at −1 and −0.42 eV at −2. The results include those changes, while the structures, the relaxation that follows a capture and any other state's energy are the first cell's. Counting from the valence-band top, the first cell alone gave (+4/+3) at 0.72 eV; (+3/+2) at 1.18 eV; (+2/+1) at 1.87 eV; (+1/0) at 2.19 eV; (0/−1) at 2.63 eV; (−1/−2) at 2.96 eV. A still larger cell might move (+4/+3), (+3/+2), (0/−1) and (−1/−2) by up to as much again, either way.", "At a charge of −2, it has 4 Si at 2.81 Å and 12 C at 3.08 to 3.17 Å, where C had 4 Si at 1.89 Å and 12 C at 3.08 Å, and 4 Si atoms have moved 0.9 Å away from the defect's site. At a charge of −1, with one unpaired electron and 41% of the atoms' spin on one Si, it has 4 Si at 2.77 to 2.80 Å and 12 C at 3.07 to 3.17 Å, where C had 4 Si at 1.89 Å and 12 C at 3.08 Å, and 4 Si atoms have moved 0.9 Å away from the defect's site. At a charge of 0, with two unpaired electrons and 45% of the atoms' spin on three Si, it has 4 Si at 2.79 Å and 12 C at 3.07 to 3.17 Å, where C had 4 Si at 1.89 Å and 12 C at 3.08 Å, and 4 Si atoms have moved 0.9 to 1.0 Å away from the defect's site. At a charge of +1, with three unpaired electrons and 45% of the atoms' spin on four Si, it has 4 Si at 2.78 Å and 12 C at 3.10 to 3.13 Å, where C had 4 Si at 1.89 Å and 12 C at 3.08 Å, and 4 Si atoms have moved 0.9 Å away from the defect's site. At a charge of +2, with two unpaired electrons and 55% of the atoms' spin on four Si, it has 4 Si at 2.77 Å and 12 C at 3.09 to 3.15 Å, where C had 4 Si at 1.89 Å and 12 C at 3.08 Å, and 4 Si atoms have moved 0.9 Å away from the defect's site.", "At a charge of +1 the defect can capture a hole from the valence-band top, which frees 1.95 eV. The atoms then move, by 0.5 amu^½ Å in mass-weighted distance, and give 0.22 eV to phonons, so the emission peaks at 1.72 eV. Of that relaxation, 0.09 eV is the correction for the cell's size, mostly for the ions' polarisation beyond it. The motion and its forces are only those within the cell. By the forces that set off that motion, the phonons' mean energy is 79 meV, and so the Huang–Rhys factor is 2.8. That makes the band 0.31 eV wide at half its height in the cold, and 0.33 eV at 300 K. The two states' parabolas cross 3.3 eV up, which is the classical barrier to capture without light. Any error in HSE06's gap passes into these energies. Stiff modes rule the phonons' mean energy, so the Huang–Rhys factor is a lower bound. In our tests in GaN, this method's emission peaks were 0.15 to 0.9 eV too low.", "The spin isn't settled, since in the first supercell, with two unpaired electrons the charge of +4 lies only about 0.14 eV higher than with none; and with one unpaired electron the charge of +1 lies only about 0.03 eV higher than with three.", "The levels on the other site are only for information, and are from r²SCAN's energies in the first supercell, counted from HSE06's valence-band top. On C1 it costs 0.12 eV less in mid-gap, and has (+4/+3) at 0.85 eV; (+3/+2) at 1.70 eV; (+2/+1) at 2.22 eV; (+1/0) at 2.61 eV.", "The supercell's shape and volume were held, and the strain around this Ba reaches its images, so the formation energies may be too high or too low.", "The size correction reaches 3.4 eV in the first supercell, so the energy at a charge of +4 and +3 is less sure. The charge +1 is stable by only 0.09 eV, which is within this method's error, so it may not be stable at all. Its structure at a charge of +4 and +3 isn't described here, and may differ by bonds that are broken or made. No charge more positive than +4 was calculated, though it may reach one, so a level may be missing, and the formation energy too high. Each charge's spin was chosen at a k-point that splits degenerate levels, and in PBEsol unless another came close there, so a higher one may be the true one. Only the nearest neighbours are listed, so longer bonds may be left out. An element's sites are numbered in the order in which the structure lists them. HSE06 often makes so wide a gap too narrow, by a few tenths of an eV or, in the widest, by over 2 eV, so levels may lie further from one edge or both than is given, and one just inside the true gap may be missed. The edges' error also passes into the formation energies of charged states, and of those with a shallow or localised carrier.", "The functionals r²SCAN, HSE06 and DD-RSH-CAM agree that this defect can turn positive (a donor level) or negative (an acceptor level), and that it is stable at a charge of +4, +3, +2, +1, 0, −1 and −2. A level counts here however deep it is, and needn't dope the crystal. Further charges may be stable in each. Of the levels that can be compared, (−1/−2) differs most: r²SCAN, HSE06 and DD-RSH-CAM put it 87%, 84% and 83% of the way up their gaps, and differ by 4% of the gap. These results aren't independent: each hybrid starts from r²SCAN's structures and spins and tries no other charge, and r²SCAN takes HSE06's band edges.", "Across a series of dopants on C's site in this crystal, r²SCAN, HSE06 and DD-RSH-CAM mostly agree on the trend of the levels that all three give as values. Among 26 dopants, 612 pairs of those levels have the same charges and lie at least 5% of the gap apart in some functional, and all three put 551 of these pairs in the same order. That leaves out any level that one of them doesn't settle, on which they may agree less. On whether a dopant can turn positive, negative, both or neither anywhere in the gap, they agree for 20 of the 24 whose stable charges all three give."]}, "run_times": {"this_property": ["Our DFT code, r²SCAN single point (8 atoms, 192 k-points): 10 s on 4 vCPUs (Intel Xeon).", "Our DFT code, HSE06 single point with band energies (8 atoms, 192 k-points, bands at 2 k-points): 10 s on 16 vCPUs (Intel Xeon).", "Our DFT code, r²SCAN single point with band energies (8 atoms, 300 k-points, bands at 4 k-points): 7 s on 4 vCPUs (Intel Xeon).", "Our DFT code, r²SCAN DFPT Γ-point phonons, permittivity and Born charges with their ground state (8 atoms, 192 k-points, further k-points of its own for the field's response): 13 s on 16 vCPUs (Intel Xeon).", "pydefect, finite-size charge corrections, 61 runs: 2 to 4 s each on 4 vCPUs, summing to 2.2 min.", "Its runs, timed or not, include those on the perfect crystal, and any on an element, but not those behind its hull of competing phases."]}}